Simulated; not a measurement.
{"formula": "Sr2CaPbBr8", "space_group": "P2/m", "property": "spin–orbit splittings at the band edges", "method": {"name": "r²SCAN with spin–orbit coupling", "program": "dft", "known_error": "In our tests on 11 semiconductors with no atom heavier than tellurium, r²SCAN's split-off energies were typically 5% under the measured ones (in Carrier and Wei, arXiv:cond-mat/0403409), while its gaps are usually too narrow, and its spin splittings have had only one test against measurement (Sakano et al., arXiv:1205.3005)."}, "notes": ["The bands, and so the gap, were made self-consistent with spin–orbit coupling, with no atom moved.", "The crystal has an inversion, which with time reversal keeps every level twofold, so no band's spins are split.", "Coordinates of k are in the reciprocal axes of the conventional cell.", "The remaining notes are on the crystal's structure and ground state.", "Without spin–orbit coupling, the gap in r²SCAN+rVV10 of a halide of Tl or Pb is typically about 10% too narrow.", "With spin–orbit coupling a gap in r²SCAN+rVV10 is usually too narrow, so it needn't be nearer the real one than the gap without."], "values": {"r²SCAN_gap_without_the_coupling_eV": 4.1, "r²SCAN_gap_with_the_coupling_eV": 3.36, "valence_top_at": "zone-boundary point k = (0.5, 0.5, 0)", "conduction_bottom_at": "near k = (0.42, 0, 0.08)", "valence_spin_splitting_meV": 0, "valence_spin_splitting_coefficient_α_eV_Å": 0, "conduction_spin_splitting_meV": 0, "conduction_spin_splitting_coefficient_α_eV_Å": 0}, "structure": {"cell": {"a": 6.725, "b": 9.02, "c": 7.035, "beta": 90.22}, "sites": [["Sr", "2i", 0, 0.2464, 0], ["Ca", "1g", 0.5, 0, 0.5], ["Pb", "1h", 0.5, 0.5, 0.5], ["Br", "2m", 0.2568, 0, 0.159], ["Br", "2n", 0.2522, 0.5, 0.1441], ["Br", "4o", 0.257, 0.2401, 0.6447]], "relaxed_in": "r²SCAN+rVV10", "starting_structure": "a calculated one from the Alexandria database"}, "ground_state": {"method": "r²SCAN+rVV10", "program": "dft", "energy_above_hull_meV_per_atom": 42, "magnetic_order": "none"}, "notes_on_the_results": {"notes": ["Without the coupling, the conduction edge at the zone-boundary point k = (0.5, 0, 0) has three levels within 897 meV. With it, the second pair of levels there lies 1.24 eV higher than the first, and the third 1.79 eV higher. The closest fit to one threefold level has a split-off energy of 1.38 eV. That doesn't count as a value, since levels so far apart may be unrelated, and fit by chance.", "Without the coupling, the valence edge isn't a threefold level that lies clear of the other bands, so it gets no split-off energy."]}, "run_times": {"this_property": ["r²SCAN single point, 2 runs (12 atoms): 14 s (24 k-points) and 27 s (96 k-points) on 4 vCPUs (Intel Xeon).", "r²SCAN single point with band energies, 2 runs (12 atoms, 24 k-points): 15 s (bands at 48 k-points) and 19 s (bands at 71 k-points) on 16 vCPUs (Intel Xeon).", "r²SCAN+SOC single point with band energies (12 atoms, 24 k-points, with a search for the band edges over many further k-points): 22 s on 16 vCPUs (Intel Xeon).", "Together these used 18 vCPU-minutes."]}}